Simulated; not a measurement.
{"formula": "BiSn3Te6", "space_group": "P2_1/m", "property": "relaxed structure and formation energy", "method": {"name": "r²SCAN+rVV10", "program": "dft"}, "notes": ["A learned potential took the relaxation's first steps, and DFT finished it. No distortion of lower symmetry was looked for, except any that an order of spins or orbitals brings, so the crystal may be unstable against one.", "The values with spin–orbit coupling rest on a further run, with no atom moved. All the others leave it out. In our tests on four compounds of Pb, formation energies lay 0.12 eV per atom below measured enthalpies on average without the coupling, and 0.03 below with it.", "The hull is built from a list of measured and predicted phases of these elements, in the same method. Most of those were relaxed by a learned potential and then loosely by DFT, which in a few left the potential's cell as it was.", "Without spin–orbit coupling, which lowers free atoms of Tl, Pb, Bi and Po, the cohesive energy is too high.", "The states at the Fermi level are averaged over about 0.1 eV.", "A label such as Sn1 counts that element's sites, in the structure's order.", "The formation energy is relative to rhombohedral Bi, grey Sn and trigonal Te.", "Our list of phases has no other structure of this formula, so none was compared."], "values": {"formation_energy_eV_per_atom": -0.201, "energy_above_hull_meV_per_atom": 44, "cohesive_energy_eV_per_atom": 3.0, "band_gap_eV": 0.0, "states_at_fermi_level_per_eV_per_atom": 0.24, "unenhanced_sommerfeld_coefficient_mJ_per_K2_per_mol_of_atoms": 0.56, "density_g_per_cm3": 6.48, "volume_Å3_per_atom": 34.13, "magnetic_order": "none", "formation_energy_with_spin_orbit_eV_per_atom": -0.177, "band_gap_with_spin_orbit_eV": 0.0, "states_at_fermi_level_with_spin_orbit_per_eV_per_atom": 0.26, "dimensions_of_bonding": 3, "is_polar": false, "nearest_neighbours_Å": {"Sn–Te": 2.92, "Bi–Te": 3.04}, "neighbours": {"Bi": "6 Te at 3.04 to 3.28 Å [BiTe₆ octahedron, angles 80 to 95°]", "Sn1": "6 Te at 2.92 to 3.12 Å [SnTe₆ octahedron, angles 83 to 94°]", "Sn2": "6 Te at 2.96 to 3.24 Å [SnTe₆ octahedron, angles 77 to 103°]", "Sn3": "6 Te at 2.96 to 3.14 Å [SnTe₆ octahedron, angles 85 to 95°]", "Te1": "2 Sn at 3.14 Å and 3 Bi (1 at 3.16 and 2 at 3.28 Å)", "Te2": "3 Sn (1 at 2.92 and 2 at 2.96 Å)", "Te3": "3 Sn (2 at 2.97 and 1 at 3.09 Å) and 1 Bi at 3.09 Å", "Te4": "5 Sn (1 at 3.03, 2 at 3.12 and 2 at 3.24 Å)", "Te5": "1 Sn at 2.96 Å and 2 Bi at 3.04 Å", "Te6": "4 Sn (1 at 2.96, 2 at 2.97 and 1 at 3.23 Å)"}, "shortest_distances_of_other_pairs_Å": {"Sn–Sn": 3.87, "Bi–Sn": 4.0}, "lowest_mixture_of_other_formulas": [{"formula": "Sn3Te4", "space_group": "R-3m", "share_of_atoms": 0.583, "formation_energy_eV_per_atom": -0.252, "structure_is_from": "Alexandria"}, {"formula": "Bi2SnTe4", "space_group": "R-3m", "share_of_atoms": 0.35, "formation_energy_eV_per_atom": -0.279, "structure_is_from": "the Materials Project"}, {"formula": "Te", "share_of_atoms": 0.067}], "energy_above_that_mixture_meV_per_atom": 44}, "structure": {"cell": {"a": 10.53, "b": 4.24, "c": 15.308, "beta": 92.93}, "sites": [["Bi", "2e", 0.1514, 0.25, 0.425], ["Sn", "2e", 0.3773, 0.25, 0.9176], ["Sn", "2e", 0.6237, 0.25, 0.7389], ["Sn", "2e", 0.8901, 0.25, 0.2264], ["Te", "2e", 0.0796, 0.25, 0.6228], ["Te", "2e", 0.0993, 0.25, 0.9084], ["Te", "2e", 0.1834, 0.25, 0.2258], ["Te", "2e", 0.6027, 0.25, 0.2307], ["Te", "2e", 0.6438, 0.25, 0.547], ["Te", "2e", 0.6571, 0.25, 0.95]], "relaxed_in": "r²SCAN+rVV10", "before_relaxation": {"source": "a calculated one from the Alexandria database", "space_group": "P2_1/m", "cell": {"a": 10.697, "b": 4.294, "c": 15.645, "beta": 92.88}, "sites": [["Bi", "2e", 0.1517, 0.25, 0.4224], ["Sn", "2e", 0.3827, 0.25, 0.9168], ["Sn", "2e", 0.631, 0.25, 0.7437], ["Sn", "2e", 0.8815, 0.25, 0.2316], ["Te", "2e", 0.0772, 0.25, 0.6188], ["Te", "2e", 0.107, 0.25, 0.9015], ["Te", "2e", 0.1763, 0.25, 0.2248], ["Te", "2e", 0.5938, 0.25, 0.2283], ["Te", "2e", 0.6444, 0.25, 0.5536], ["Te", "2e", 0.6605, 0.25, 0.953]]}}, "notes_on_the_results": {"notes": ["Through its 6 Te, Bi shares a face with 1 Sn, edges with 4 Bi and 2 Sn, and corners with 4 Sn. Through its 6 Te, Sn1 shares a face with 1 Sn, edges with 6 Sn, and corners with 4 Sn (Sn–Te–Sn 129 to 132°). Through its 6 Te, Sn2 shares a face with 1 Sn, edges with 2 Bi and 2 Sn, and corners with 8 Sn (Sn–Te–Sn 129 to 138°). Through its 6 Te, Sn3 shares a face with 1 Bi, edges with 4 Sn, and corners with 4 Bi and 4 Sn (Sn–Te–Sn 132 to 138°).", "No moments survive from a start with parallel spins.", "Its electrons could fill whole bands, but these overlap the next by at least 0.89 eV."], "on_the_method": {"known_error": "On compounds with a large volume per atom in our tests, it missed measured formation enthalpies by 0.06 eV per atom and volumes by 1.7% on average. Its competing phases and elements may have used any of our builds. Put on one zero, their energies agreed within 0.13 meV per atom in nine of ten, but about one magnetic run in fifty ended in another state."}}, "run_times": {"relaxation_and_ground_state": ["The learned potential PET-MAD, first guess at the structure, which DFT may not use (20 atoms): 12 s on 4 vCPUs (AMD EPYC).", "r²SCAN+rVV10 single point, 3 runs (20 atoms): from 8 s (16 k-points, spin-polarised) to 38 s (56 k-points, spin-polarised, light settings) on 16 vCPUs, summing to 61 s.", "r²SCAN+rVV10 relaxation, 2 runs (20 atoms): 50 s (140 k-points, 2 steps) and 62 s (60 k-points, 10 steps) on 16 vCPUs (Intel Xeon).", "r²SCAN+rVV10 single point with band energies (20 atoms, 60 k-points, bands at 119 k-points): 65 s on 16 vCPUs (Intel Xeon).", "r²SCAN+rVV10 single point with density of states (20 atoms, 30 k-points, 240-point k-mesh for the density of states): 33 s on 16 vCPUs (Intel Xeon).", "r²SCAN+rVV10+SOC single point with density of states (20 atoms, 30 k-points, 240-point k-mesh for the density of states): 43 s on 16 vCPUs (AMD EPYC).", "Together these used 85 vCPU-minutes."]}}